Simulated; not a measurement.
{"step": "Al(CH3)2Cl* → Al(CH3)Cl* + CH3*", "covered_by": "acac*, 4 in the cell, or 2.2 a nm²", "abbreviations": {"acac": "acetylacetonate, C5H7O2"}, "face": "θ-CuAl₂(001)", "about": "Part of a network of reactions for the thermal atomic layer deposition of CuAl2 on itself. The slab was cut from the crystal at rev-vdW-DF2's lattice (a = 6.044, c = 4.870 Å), and is 7.1 Å thick, with its lowest 55% of atoms held and Al outermost. In rev-vdW-DF2 it had the lowest surface energy of 29 endings of 9 low-index faces that aren't polar, each in its smallest cell, at chemical potentials midway between those of the film's equilibria with its two neighbouring solids. In rev-vdW-DF2's tests of this slab with Cl, CO and an adatom, a finer k-mesh than the energies' moved an energy of adsorption by up to 0.07 eV (5.8%), a wider cell (where the site was the same) by 0.02 eV (1.8%), and more held layers by 0.10 eV (8.0%), where the percentages are of those energies' mean size. The film is taken to be this form of the crystal, though it may grow in another, or be amorphous.", "method": "Plane-wave PAW DFT in our DFT code. rev-vdW-DF2 made the structures and vibrations, from starts that learned potentials proposed, and r²SCAN+rVV10, optB88-vdW and RPBE are single points on those structures. optB88-vdW is close kin to rev-vdW-DF2, so their agreement shows little. RPBE has no dispersion, so it binds large fragments too weakly, to the slab and to each other. A star marks what is adsorbed. Energies are electronic, with no zero-point energy unless they say so. PET-MAD ran with D3 dispersion. The slab is Al80Cu30, with its lowest 60 atoms held, in a cell of 1.83 nm² by 25 Å, with a dipole correction. Its k-mesh is 2×2 shifted for structures and 3×3 for energies, which are extrapolated from a Gaussian smearing of 0.2 eV. Each energy had a search for lower electronic states. rev-vdW-DF2's also tested for a magnet, and the other methods have spin only where it found one. In a bond or a structure the slab's atoms are marked (s) and the layer's (l), and z is from the slab's highest atom under the layer alone. Atoms count as bonded within 1.22 times the sum of their covalent radii plus 0.1 Å, and hollows of different stacking aren't told apart. Wavenumbers are with the slab held still, so by the reduced mass the stretch of a bond to one of its atoms is too low, by up to about half where that atom is much the lighter. The layer is held still too, so the stretch of a heavy atom's bond to one of its light atoms can be several times too low. The layer's copies are spectators, and whatever the equation names is added to them. Every structure has that same count, which stay whole on the slab but are arranged anew, and its energy is taken against the layer alone, as its own search arranged it, which needn't be the lowest way. What is added can squeeze the spectators into the rest of a small cell, which can cost more than on a wide face at this coverage. Only a metal atom that is added, bare or in a complex, may bond to spectators, and not if one of its ligands is their like. Any other bond to one counts as another species, and so as another step. Whether such a layer would form, or last at a process's temperature, isn't tested here. Each reactant and product is at its lowest found, in a cell of its own with the whole layer. But Al(CH3)2Cl* was sought by landing the free molecule, so a lower form may lie behind a barrier. A path may pass through such a form, and the values still count from the given one.", "the_layer_alone_in_rev-vdW-DF2": {"copies_by_their_bonds": {"C to 1 Al; O to 1 Al; O to 2 Al": 4}}, "search": "The learned potential PET-MAD began 18 scans and 40 guesses with the bonds half made, tried tops in 64 further arrangements of the spectators, and refined the lowest. DFT tried 3 of its lowest paths, and a lower one may exist. Moves between sites, of the spectators too, are taken to be faster than the step.", "known_errors": ["Against 15 barriers of small molecules on Ru, Rh, Ir and NiAl, derived from measurements (three are those of functionals that match molecular beams, one of them RPBE), the mean absolute error was 0.41 eV (46% of the mean size) in rev-vdW-DF2, 0.50 (55%) in r²SCAN+rVV10, 0.35 (39%) in optB88-vdW and 0.16 (18%) in RPBE. On average rev-vdW-DF2 put the 7 from the gas 0.56 eV (77%) too low, the 5 splittings on the surface 0.29 eV (31%) too low and the 3 recombinations 0.28 eV (22%) too high. In rev-vdW-DF2, 29 differences between them of over 0.2 eV (0.87 on average) were 58% off, and 86% had the right sign. So rev-vdW-DF2 missed our pass mark (0.2 eV and 25%, with differences under 50% off and 85% right in sign). RPBE met it. Trends between faces are barely tested. No measured case had a halogen, a precursor or a large ligand, or was on Mo or a silicide.", "In all 26 whole reactions that were checked against tabulated enthalpies (of metal halides, carbonyls and RuO₄), all four methods put the way from the gaseous precursor to the film too far uphill, by a mean 1.6 to 1.9 eV a molecule (47% to 57% of the mean size). Their spread doesn't show this error, and how it's shared among the steps is unknown.", "That check is of clean faces. Among spectators only two values were checked, water's binding among O on Ru and CO's barrier to burning among O on Rh (with 0.44 of a layer, against the measured 0.5), and the mean absolute error was 0.18 eV (20% of the mean size) in rev-vdW-DF2, 0.33 (37%) in r²SCAN+rVV10, 0.18 (21%) in optB88-vdW and 0.27 (30%) in RPBE. These are too few for a pass.", "A lower arrangement may exist. A fragment that is no step's reactant has seldom had such a start.", "Of 161 random states and tops on covered faces, a search twice as long from another seed found one lower by over 0.1 eV for 29 (18%), by 1.12 eV at most, and only a higher one for 25. It found one for 1 of the 2 that had none.", "In 14 random cases with no spin in the narrower cells, VASP's r²SCAN+rVV10 gave the saddles' heights over their two ends within 0.008 eV of this program's on average (1.0% of their mean size), and 0.04 eV at worst."], "outcome": "The top is a saddle that was converged on DFT's forces, with a negative curvature along its mode. DFT relaxations from its two sides gave the structures before and after it. Those could stop at 0.05 eV/Å, so either may be a shelf and no true minimum.", "top_above_the_reactants_eV": {"covered": {"rev-vdW-DF2": 0.82, "r²SCAN+rVV10": 0.76, "optB88-vdW": 0.92, "RPBE": 1.17, "range": "0.41 eV, 45% of their mean size (0.16 eV without RPBE)"}, "clean": {"rev-vdW-DF2": 0.34, "r²SCAN+rVV10": 0.31, "optB88-vdW": 0.4, "RPBE": 0.44}}, "top_above_the_free_molecule_eV": {"covered": {"rev-vdW-DF2": -0.69, "r²SCAN+rVV10": -0.8, "optB88-vdW": -0.87, "RPBE": 1.29, "range": "2.16 eV, 237% of their mean size (0.18 eV without RPBE)", "signs": "differ, but only by RPBE's"}, "clean": {"rev-vdW-DF2": -0.98, "r²SCAN+rVV10": -1.14, "optB88-vdW": -0.99, "RPBE": -0.13}}, "rise_of_the_top_from_the_clean_face_eV": {"rev-vdW-DF2": 0.3, "r²SCAN+rVV10": 0.34, "optB88-vdW": 0.12, "RPBE": 1.41, "range": "1.29 eV, 238% of their mean size (0.22 eV without RPBE)", "signs": "agree"}, "rates": {"about": "By transition-state theory, at kT/h over the highest in free energy of the top and the two sides, with no tunnelling, diffusion or count of equivalent paths. Where two fragments meet, a constant is per site, and is to be multiplied by both coverages. The adsorbate's atoms vibrate harmonically on a rigid slab, with imaginary modes and those under 50 cm⁻¹ raised to that, which understates the entropy of what is loosely bound. They leave out the layer's own vibrations and the entropy of its arrangements. The products apart have no energy here, so no rise to them is counted.", "°C": [200, 300, 400], "forward": {"rev-vdW-DF2_zero_point_change_to_the_top_eV": -0.01, "rev-vdW-DF2_prefactor_over_the_top_at_300_°C_per_s": "1.0e+12", "log10_rate_constant_per_s": {"rev-vdW-DF2": [3.4, 4.9, 6.0], "r²SCAN+rVV10": [4.0, 5.4, 6.4], "optB88-vdW": [2.3, 4.0, 5.2], "RPBE": [-0.3, 1.9, 3.4], "range": [4.3, 3.5, 3.0], "range_without_RPBE": [1.7, 1.4, 1.2]}}, "from_the_gas": {"about": "Of an ideal gas that is trapped at every collision, and then either leaves or takes this step, on 15 sites a nm². It assumes a free way to where the path begins, which may be a ready hole in the layer, so the real chance may be orders of magnitude lower.", "collisions_per_site_and_s_at_10_Pa": [8400.0, 7600.0, 7000.0], "log10_chance_per_collision_if_the_way_in_is_free": {"rev-vdW-DF2": [-0.3, -1.2, -1.9], "r²SCAN+rVV10": [0.0, -0.4, -1.0], "optB88-vdW": [0.0, -0.1, -0.6], "RPBE": [-21.0, -18.5, -16.6], "range": [21.0, 18.4, 16.0], "range_without_RPBE": [0.3, 1.1, 1.3]}}}, "in_rev-vdW-DF2": {"apart": {"Al(CH3)2Cl*": "Cl to 1 Al; Al to a spectator's O", "CH3*": "C to 1 Al"}, "along_the_path": {"before": {"eV_against_the_top_on_the_structures_mesh": -0.87, "parting_Al1–C6_Å": 1.96, "bonded": "Cl to 1 Al; Al to a spectator's O"}, "top": {"eV_against_the_top_on_the_structures_mesh": 0.0, "parting_Al1–C6_Å": 2.52, "bonded": "Al to 3 Al and 1 Cu; C to 1 Al; Cl to 1 Al; Al to a spectator's O"}, "after": {"eV_against_the_top_on_the_structures_mesh": -0.24, "parting_Al1–C6_Å": 3.86, "bonded": "Al to 1 Al; C to 1 Al; Cl to 1 Al; Al to a spectator's O"}}, "at_the_top": {"bonds_to_the_slab_Å": {"Al1–Al(s)": [2.8, 3.05, 3.11], "Al1–Cu(s)": [2.88], "C6–Al(s)": [2.09], "Cl10–Al(s)": [2.29]}, "own_bonds_Å": {"Al1–C2": 1.99, "Al1–C6": 2.52, "Al1–Cl10": 2.6}, "bader_charge_e": -0.52, "bader_charges_e": {"Al1": 1.84, "C2": -0.65, "C6": -0.81, "Cl10": -0.88}, "work_function_eV": {"the_layer_alone": 3.61, "with_it": 3.46}, "wavenumbers_cm-1": "138i 81 105 118 177 188 195 223 235 262 266 307 385 517 580 636 657 704 1154 1171 1384 1396 1409 1419 2894 2934 2961 3010 3025 3028", "to_the_nearest_spectators_Å": ["Al1–O(l) 1.89", "H9–H(l) 2.02", "Cl10–C(l) 3.20"], "structure_Å": "Al1 0.00 0.00 1.78; C2 -0.13 0.11 3.76; H3 -1.06 0.57 4.11; H4 0.71 0.72 4.16; H5 -0.06 -0.89 4.21; C6 2.13 -1.32 2.10; H7 1.53 -1.93 2.79; H8 2.37 -0.34 2.55; H9 3.11 -1.83 2.04; Cl10 -1.16 -2.31 2.06; Cu(s) 0.17 -0.26 -1.08; Al(s) -1.88 0.97 -0.06; Al(s) 1.78 1.53 -0.17; Al(s) 1.91 -1.76 0.06; Al(s) -1.51 -2.04 -0.19; O(l) 0.86 1.66 1.46; H(l) 4.90 -1.20 2.69; C(l) -0.44 -5.38 2.58"}}, "notes": ["Al(CH3)2Cl* is bound differently on the clean face (Al to 2 Al; Cl to 1 Al), so the two faces' values are of unlike states.", "Some of the clean face's values are from a cell of another width.", "In RPBE the reactant lies above the free molecule at this structure, so barriers and rates from that state mean little there."], "doubts": ["The barrier to getting through the layer from the gas has no estimate here, and may be what limits this step.", "Some of these results are doubtful; see the notes after them."], "notes_on_the_results": {"doubts": ["Al(CH3)2Cl*, with the layer, moves an atom of the slab by about 1.03 Å, so it doesn't simply lie on the face as that was cut.", "CH3*, with the layer, moves an atom of the slab by about 0.82 Å, so it doesn't simply lie on the face as that was cut.", "The top, with the layer, moves an atom of the slab by about 1.05 Å, so it doesn't simply lie on the face as that was cut."]}, "run_times": ["a search for a fragment's layers with the learned potential PET-MAD (250 atoms): 6,349 s on 16 vCPUs (AMD EPYC).", "anneals by molecular dynamics, and relaxations with a learned potential, and not DFT (166 atoms): 135 s on one shared H100.", "relaxations with a learned potential, and not DFT (166 atoms): 4 s on one shared H100.", "rev-vdW-DF2 relaxation of a slab in our DFT code, 5 runs (166 atoms): 133 to 448 s each on 16 vCPUs (AMD EPYC).", "rev-vdW-DF2 single point on a slab in our DFT code, with a search for lower electronic states, 4 runs (166 to 176 atoms): 58 to 549 s each on 16 vCPUs (AMD EPYC, Intel Xeon).", "a search for a fragment's poses with the learned potential PET-MAD (120 atoms): 1,114 s on 16 vCPUs (AMD EPYC).", "a search for a step's saddles with the learned potential PET-MAD, 2 runs (120 to 176 atoms): 826 to 3,717 s each on 16 vCPUs (AMD EPYC, Intel Xeon).", "a search for a fragment's poses among spectators with the learned potential PET-MAD (176 atoms): 3,040 s on 16 vCPUs (AMD EPYC).", "rev-vdW-DF2 search for a saddle and its ends in our DFT code, with the learned potential PET-MAD choosing the steps (176 atoms): 3,705 s on 16 vCPUs (Intel Xeon).", "r²SCAN+rVV10 single point on a slab in our DFT code, with a search for lower electronic states, 2 runs (166 to 176 atoms): 309 to 370 s each on 16 vCPUs (AMD EPYC).", "optB88-vdW single point on a slab in our DFT code, with a search for lower electronic states, 2 runs (166 to 176 atoms): 117 to 130 s each on 16 vCPUs (AMD EPYC, Intel Xeon).", "RPBE single point on a slab in our DFT code, with a search for lower electronic states, 2 runs (166 to 176 atoms): 102 to 105 s each on 16 vCPUs (AMD EPYC).", "rev-vdW-DF2 force constants of an adsorbate by finite differences in our DFT code, 2 runs (176 atoms): 676 to 815 s each on 16 vCPUs (AMD EPYC)."]}